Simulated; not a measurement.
{"title": "Hydrogen abstraction by a radical, on α-cristobalite SiO₂(101) with 4.9 single silanols per nm²: first SiH₃(NiPr₂) binds at O–H and loses NiPr₂ as HNiPr₂; and in this step the radical H takes a hydrogen from the grafted group's central atom", "sort": "hydrogen abstraction by a radical", "process": "Steps of this sort occur in a plasma's half-cycle of atomic layer deposition. These molecules and this surface are one of many combinations that were calculated for comparison, and need not be a working process.", "equation": "O–SiH₃* + H → O–SiH₂* + H₂", "notation": "A star marks what is bound to the surface. The atoms before a grafted atom count the surface's hydrogens that its ligands have taken, and it may be bonded to more. NiPr₂ is diisopropylamido.", "surface": "α-cristobalite SiO₂(101) with 4.9 single silanols per nm², carrying the product of O–H* + SiH₃(NiPr₂) → O–SiH₃* + HNiPr₂. Its Si atom is bonded to one O of the face's own", "molecules": ["SiH₃(NiPr₂), (diisopropylamino)silane (DIPAS)", "H, hydrogen atom", "H₂, hydrogen"], "series": [{"series": "on several surfaces: first SiH₃(NiPr₂) binds at X–H and loses NiPr₂ as HNiPr₂; and in this step the radical H takes a hydrogen from the grafted group's central atom", "what_changes": "the surface", "here": "α-cristobalite SiO₂(101) with 4.9 single silanols per nm²"}, {"series": "on α-cristobalite SiO₂(101) with 4.9 single silanols per nm²: first SiH₃(NiPr₂) binds at O–H and loses NiPr₂ as HNiPr₂; and in this step the radical R takes a hydrogen from the grafted group's central atom", "what_changes": "the radical R", "here": "H"}], "method": {"slab": "The slab was cut from the bulk crystal, with two sheets of tetrahedra. Its lowest layers are held at the bulk's places, and their cut bonds are capped with H. Its top was annealed with the learned potential PET-MAD-S 1.6, and r²SCAN+rVV10 then chose among several forms. The cell has r²SCAN+rVV10's own lattice constants. For this record DFT relaxed all but the 40 held atoms of the slab's 115 (Si₃₃H₁₈O₆₄), in a periodic cell of 12.86 by 12.86 Å at 99° (1.63 nm²) that is 25 Å high. Any DFT that went into making the slab beforehand, as for its lattice constants, was done in our DFT code, another plane-wave PAW code.", "dft": "Plane-wave PAW DFT in VASP 6.6.1, with a cutoff of 500 eV, the Γ point alone, Gaussian smearing of 0.01 eV and a dipole correction. Each gas is one molecule in a box, at the same cutoff. The PAW datasets are VASP's H_GW, O_GW_new and Si, whose projectors are applied in real space on slabs. Structures were converged on r²SCAN+rVV10's own forces, to 0.03 eV/Å unless a doubt says otherwise, by our optimiser, in which a learned potential only chooses the next point. Each energy is then a single point from a fresh start, with its total moment held at a whole number. Where a closed shell on a slab had orbitals that polarise easily, or a narrow gap, a start with opposed moments was tried too, and a triplet if that won, if the gap was narrow or, in r²SCAN+rVV10, if one atom had filled and empty levels close together. A molecule with a small gap was tried at other total moments. Other methods began from r²SCAN+rVV10's moments, and on a slab kept an open shell's total. The lowest state is given, and that search can miss a lower one. The values in HSE06-D3(BJ), rev-vdW-DF2 and RPBE are such single points on r²SCAN+rVV10's structures, and not those methods' own minima or saddles. RPBE has no dispersion term, so can put a state that dispersion binds, as it does a large adsorbed molecule, far too high. Short launches in RPBE start each run, seed its spins, and print the charges of r²SCAN+rVV10's orbitals, which they then hold still. Their energies and forces, of which VASP can warn, aren't used.", "search": "The radical was set down by rule at the 2 most open sites, and the path was sought in DFT from there, with no wider search. Each saddle has a negative curvature in DFT, and was followed down on both sides. Another path, or another reaction altogether, may exist.", "clusters": "A value “on a cluster” is the slab's in HSE06-D3(BJ), plus the named method's less HSE06-D3(BJ)'s on H5OSi, which is cut from each structure around the reacting atoms, with H on its 1 cut bonds. A gas is its own cluster. Those runs are PySCF's, all-electron and scalar-relativistic (X2C), with density fitting and no counterpoise correction. The functionals are in x2c-TZVPPall with added diffuse functions, and the VV10 and rVV10 terms are evaluated on densities that were converged without them. CCSD(T) is on restricted Hartree–Fock orbitals in x2c-TZVPPall, with a frozen core, and without the empty natural orbitals that MP2 and HSE06 hardly fill. MP2 adds those orbitals and the step to x2c-QZVPPall with diffuse functions, without extrapolating. Whatever the cluster leaves out, such as most of a molecule's binding by dispersion, stays the hybrid's. As a test of the cut, the change from r²SCAN+rVV10 to HSE06-D3(BJ) in the reaction energy differs by 0.02 eV between cluster and slab, or 3% of that value. In six other cases, ωB97M-V's values on a cluster lay a mean 0.07 eV (6%) from its values on the whole slab in our DFT code, mostly binding more, and 0.19 eV (25%) for one adsorption.", "zero_point_terms": "They are harmonic, from the vibrations of 6 atoms at and around the reacting bonds, with all the others held. Each is for r²SCAN+rVV10's own states, and needn't suit a method whose value is between others. DFT's are from central differences of 0.03 Å, which soften the turning of an X–H, so that a free H₂'s or HF's reads up to about 200i cm⁻¹. "}, "known_errors": ["This sort of step hasn't been checked against measurements. Where 17 of our saddles' energies from the gas were set against experiments, mostly for small molecules on silicon and metals, r²SCAN+rVV10 was off by 0.38 eV on average (70% of their mean size), and too low in 16. On the same structures the error was 0.30 eV (55%) in rev-vdW-DF2, 0.28 eV (51%) in RPBE. These checks, and any counts of repeated searches, are from calculations in our DFT code, another code. On our DFT code's structures for 81 cases, VASP's barriers and energies differed from that code's by a mean 0.016 eV in r²SCAN+rVV10 (1.4% of their mean size), by 0.009 eV or less in HSE06-D3(BJ) and RPBE (under 1%), and by 0.031 eV in rev-vdW-DF2 (3%). In the 38 quickest of 64 cases that were repeated whole, r²SCAN+rVV10's values differed by a median 0.013 eV (1%). But three of those searches ended with another path or site, and had values up to fourfold, or 1.5 eV, apart.", "In our DFT code, a finer k-mesh moved barriers and reaction energies by under 0.01 eV on average (under 1%), and by 0.17 eV at most.", "Energies are electronic ones, extrapolated to no smearing, with no zero-point, thermal or entropy terms and no spin–orbit coupling. They hold for this slab and coverage, and the slab's size wasn't varied for this case."], "reacting_bonds": {"site_and_mechanism": "from a SiH₃ bonded to one O", "bonds_to_form": ["H116–H113"], "bonds_to_break": ["Si112–H113"]}, "outcome": "One saddle was found on the path. The path's largest rise is from the path's end to the products apart.", "values": [{"quantity": "barrier", "definition": "The energy of the saddle less that of the path's start.", "eV": {"r²SCAN+rVV10": 0.0, "CCSD(T) on a cluster": 0.05, "HSE06-D3(BJ)": 0.03, "rev-vdW-DF2": 0.0, "RPBE": 0.02, "ωB97M-V on a cluster": 0.06}, "agreement": "The slab's 3 methods with dispersion span 0.03 eV.", "zero_point_term_to_add_eV": {"r²SCAN+rVV10": -0.01}}, {"quantity": "saddle's energy from the gas", "definition": "The energy of the saddle less that of the reactants apart. It's negative where the saddle lies below the gas's level.", "eV": {"r²SCAN+rVV10": -0.09, "CCSD(T) on a cluster": 0.02, "HSE06-D3(BJ)": -0.01, "rev-vdW-DF2": -0.09, "RPBE": 0.08, "ωB97M-V on a cluster": 0.05}, "agreement": "The slab's 3 methods with dispersion agree on the sign, and span 0.08 eV. RPBE, without dispersion, has the opposite sign to r²SCAN+rVV10. ωB97M-V on a cluster has the opposite sign to r²SCAN+rVV10.", "zero_point_term_to_add_eV": {"r²SCAN+rVV10": 0.02}}, {"quantity": "reverse barrier", "definition": "The energy of the saddle less that of the path's end.", "eV": {"r²SCAN+rVV10": 0.6, "CCSD(T) on a cluster": 0.59, "HSE06-D3(BJ)": 0.6, "rev-vdW-DF2": 0.72, "RPBE": 0.73, "ωB97M-V on a cluster": 0.58}, "agreement": "The slab's 3 methods with dispersion span 0.12 eV, or 20% of r²SCAN+rVV10's value.", "zero_point_term_to_add_eV": {"r²SCAN+rVV10": -0.03}}, {"quantity": "largest rise", "definition": "Each method's own largest rise from one state to a later one, between the reactants and the products, among the states that it calculated. In r²SCAN+rVV10 it's from the path's end to the products apart.", "eV": {"r²SCAN+rVV10": 0.08, "CCSD(T) on a cluster": 0.08, "HSE06-D3(BJ)": 0.09, "rev-vdW-DF2": 0.07, "RPBE": 0.08, "ωB97M-V on a cluster": 0.08}, "agreement": "The slab's 3 methods with dispersion span 0.02 eV.", "zero_point_term_to_add_eV": {"r²SCAN+rVV10": -0.04}}, {"quantity": "adsorption energy", "definition": "The energy of the path's start less that of the reactants apart. It's negative where the gas binds, before it reacts. That state is only where the aimed path led, and no other place was searched.", "eV": {"r²SCAN+rVV10": -0.09, "CCSD(T) on a cluster": -0.03, "HSE06-D3(BJ)": -0.04, "rev-vdW-DF2": -0.09, "RPBE": 0.06, "ωB97M-V on a cluster": -0.01}, "agreement": "The slab's 3 methods with dispersion agree on the sign, and span 0.05 eV. RPBE, without dispersion, has the opposite sign to r²SCAN+rVV10.", "zero_point_term_to_add_eV": {"r²SCAN+rVV10": 0.03}}, {"quantity": "reaction energy", "definition": "The energy of the products apart less that of the reactants apart. It's negative where the step releases energy. The surface after was relaxed from this path's end, and may not be in its lowest form.", "eV": {"r²SCAN+rVV10": -0.61, "CCSD(T) on a cluster": -0.49, "HSE06-D3(BJ)": -0.51, "rev-vdW-DF2": -0.73, "RPBE": -0.68, "ωB97M-V on a cluster": -0.45}, "agreement": "The slab's 3 methods with dispersion agree on the sign, and span 0.22 eV, or 36% of r²SCAN+rVV10's value. RPBE, without dispersion, has the same sign as r²SCAN+rVV10.", "zero_point_term_to_add_eV": {"r²SCAN+rVV10": 0.01}}, {"quantity": "reaction energy before anything leaves", "definition": "The energy of the path's end less that of the reactants apart.", "eV": {"r²SCAN+rVV10": -0.69, "CCSD(T) on a cluster": -0.57, "HSE06-D3(BJ)": -0.6, "rev-vdW-DF2": -0.81, "RPBE": -0.65, "ωB97M-V on a cluster": -0.53}, "agreement": "The slab's 3 methods with dispersion agree on the sign, and span 0.21 eV, or 30% of r²SCAN+rVV10's value. RPBE, without dispersion, has the same sign as r²SCAN+rVV10.", "zero_point_term_to_add_eV": {"r²SCAN+rVV10": 0.05}}, {"quantity": "desorption energy of what leaves", "definition": "The energy of the products apart less that of the path's end. It includes the surface's relaxation afterwards, and no barrier to it was searched for.", "eV": {"r²SCAN+rVV10": 0.08, "CCSD(T) on a cluster": 0.08, "HSE06-D3(BJ)": 0.09, "rev-vdW-DF2": 0.07, "RPBE": -0.04, "ωB97M-V on a cluster": 0.08}, "agreement": "The slab's 3 methods with dispersion agree on the sign, and span 0.02 eV. RPBE, without dispersion, has the opposite sign to r²SCAN+rVV10.", "zero_point_term_to_add_eV": {"r²SCAN+rVV10": -0.04}}], "rate_constants": {"about": "log₁₀ of rates in s⁻¹ over one saddle at one site, by harmonic transition-state theory. Each takes its method's energies, and r²SCAN+rVV10's quantum vibrations of the atoms that the zero-point terms cover, with those under 50 cm⁻¹ raised to that. The spread is that of the methods with dispersion. It isn't the whole error, since tunnelling, other paths, anharmonic motion and the other atoms' entropy are left out. None is given where a barrier is too low for the theory, or from a molecule that the method binds by under 3kT. They haven't been checked against measurements, and aren't rates of growth or etching.", "tables": [{"of": "From the gas over the saddle. It's for a free site and an ideal gas at 1 Torr, and holds while adsorbed molecules mostly desorb again. None is given where they would mostly fill the site.", "rates": [{"celsius": 100, "log10_per_second": {"r²SCAN+rVV10": null, "CCSD(T) on a cluster": 5.0, "HSE06-D3(BJ)": 5.4, "rev-vdW-DF2": null, "RPBE": 4.3, "ωB97M-V on a cluster": 4.6}}, {"celsius": 200, "log10_per_second": {"r²SCAN+rVV10": null, "CCSD(T) on a cluster": 5.1, "HSE06-D3(BJ)": 5.5, "rev-vdW-DF2": null, "RPBE": 4.5, "ωB97M-V on a cluster": 4.8}}, {"celsius": 300, "log10_per_second": {"r²SCAN+rVV10": null, "CCSD(T) on a cluster": 5.2, "HSE06-D3(BJ)": 5.5, "rev-vdW-DF2": null, "RPBE": 4.7, "ωB97M-V on a cluster": 4.9}}, {"celsius": 400, "log10_per_second": {"r²SCAN+rVV10": null, "CCSD(T) on a cluster": 5.3, "HSE06-D3(BJ)": 5.5, "rev-vdW-DF2": null, "RPBE": 4.8, "ωB97M-V on a cluster": 5.0}}]}]}, "notes": ["A separate search over sites and conformers found no product of this equation alone that lies more than 0.05 eV below this path's.", "HSE06-D3(BJ)'s exact exchange is on VASP's coarser grid (PRECFOCK = Fast). "], "states": {"about": "All of these are r²SCAN+rVV10's, unless a key names another method. An atom's number is its place in the cell, and a bonded neighbour is any atom within about 1.3 times the sum of the covalent radii, which at a saddle can be a mere contact. Energies count from the surface before the step, with any arriving gas far away. An imaginary wavenumber is from DFT's curvature along a direction that the optimiser's model gave, so its size is roughly a lower limit. Stiff vibrations are the harmonic ones above 1300 cm⁻¹, of the atoms around the reacting bonds alone. An atom's moment is that within its Voronoi cell. A slab's gap and edges are those of the whole thin slab at its k-points, surface states and underside included, so they aren't the material's own. Where a molecule has no bound empty level, its LUMO is a state of its box. The dipole is the whole cell's, and is positive where its positive end is on top. Bader's charges are from VASP's smooth valence density, in basins that critic2 found, and in tests lay up to 0.23 e from those of our DFT code (about 6% of Si's, and 10% of H's). ", "in_order": [{"state": "the surface before the step", "is": "a minimum", "lengths_Å": {"Si112–H113": 1.49}, "stiff_vibrations_per_cm": [2197, 2235, 2248], "bonded_neighbours_Å": {"Si112": "H114 1.48, H115 1.48, H113 1.49, O98 1.63", "H113": "Si112 1.49"}, "bader_charges_e": {"Si112": 2.78, "H113": -0.65}, "gap_eV": {"r²SCAN+rVV10": 6.59, "HSE06-D3(BJ)": 7.51}, "band_edges_from_the_vacuum_eV": {"r²SCAN+rVV10": {"highest_filled": -8.12, "lowest_empty": -1.52}, "HSE06-D3(BJ)": {"highest_filled": -8.85, "lowest_empty": -1.34}}, "dipole_e_Å": 0.0}, {"state": "the arriving gas", "is": "an atom of H", "bonded_neighbours_Å": {"H116": "none"}, "bader_charges_e": {"H116": 0.0}, "moments_muB": {"molecule": 1.0, "H116": 1.0}}, {"state": "the path's start", "is": "a minimum", "energy_eV": -0.09, "lengths_Å": {"H116–H113": 2.51, "Si112–H113": 1.48}, "stiff_vibrations_per_cm": [2195, 2231, 2242], "bonded_neighbours_Å": {"Si112": "H114 1.48, H115 1.48, H113 1.48, O98 1.64", "H113": "Si112 1.48", "H116": "none"}, "bader_charges_e": {"Si112": 2.78, "H113": -0.65, "H116": 0.01}, "moments_muB": {"cell": 1.0, "H116": 0.92}, "gap_eV": {"r²SCAN+rVV10": 4.66, "HSE06-D3(BJ)": 6.45}, "dipole_e_Å": 0.0}, {"state": "the saddle", "is": "a saddle", "energy_eV": -0.09, "lengths_Å": {"H116–H113": 1.93, "Si112–H113": 1.49}, "angles_deg": {"Si112–H113–H116": 143}, "stiff_vibrations_per_cm": [2125, 2228, 2236], "bonded_neighbours_Å": {"Si112": "H114 1.48, H115 1.48, H113 1.49, O98 1.64", "H113": "Si112 1.49", "H116": "none"}, "bader_charges_e": {"Si112": 2.77, "H113": -0.63, "H116": 0.0}, "moments_muB": {"cell": 1.0, "H116": 0.86}, "gap_eV": {"r²SCAN+rVV10": 4.04, "HSE06-D3(BJ)": 5.38}, "dipole_e_Å": 0.02}, {"state": "the path's end", "is": "a minimum", "energy_eV": -0.69, "lengths_Å": {"H116–H113": 0.75, "Si112–H113": 3.63}, "stiff_vibrations_per_cm": [2162, 2209, 4333], "bonded_neighbours_Å": {"Si112": "H114 1.48, H115 1.49, O98 1.63", "H113": "H116 0.75", "H116": "H113 0.75"}, "bader_charges_e": {"Si112": 2.12, "H113": -0.03, "H116": 0.03}, "moments_muB": {"cell": 1.0, "Si112": 0.57, "H109": 0.11}, "gap_eV": {"r²SCAN+rVV10": 2.49, "HSE06-D3(BJ)": 3.02}, "dipole_e_Å": -0.03}, {"state": "the surface after the step", "is": "a minimum", "stiff_vibrations_per_cm": [2170, 2217], "bonded_neighbours_Å": {"Si112": "H114 1.48, H115 1.49, O98 1.63"}, "bader_charges_e": {"Si112": 2.12}, "moments_muB": {"cell": 1.0, "Si112": 0.57, "H109": 0.13}, "gap_eV": {"r²SCAN+rVV10": 2.48, "HSE06-D3(BJ)": 3.01}, "band_edges_from_the_vacuum_eV": {"r²SCAN+rVV10": {"highest_filled": -5.64, "lowest_empty": -3.16}, "HSE06-D3(BJ)": {"highest_filled": -6.06, "lowest_empty": -3.05}}, "dipole_e_Å": -0.03}, {"state": "the leaving gas", "is": "a molecule of H₂", "lengths_Å": {"H116–H113": 0.74}, "stiff_vibrations_per_cm": [4380], "bonded_neighbours_Å": {"H113": "H116 0.74", "H116": "H113 0.74"}, "bader_charges_e": {"H113": 0.02, "H116": -0.02}, "homo_lumo_gap_eV": {"r²SCAN+rVV10": 10.86, "HSE06-D3(BJ)": 11.46}}]}, "structures": {"about": "Positions in Å of the reacting groups and the atoms that hold them, with the vacuum along +z. The slab is periodic in its plane, so two bonded atoms may be printed a cell apart. The minima and saddles are r²SCAN+rVV10's.", "the path's start": "O98 1.26 11.27 13.83; Si112 1.69 11.20 15.40; H113 2.29 12.51 15.78; H114 2.67 10.11 15.64; H115 0.48 10.98 16.22; H116 3.81 14.33 14.95", "the saddle": "O98 1.27 11.25 13.84; Si112 1.71 11.03 15.41; H113 2.33 12.30 15.88; H114 2.66 9.91 15.54; H115 0.49 10.77 16.21; H116 3.37 13.81 15.29", "the path's end": "O98 1.21 11.21 13.87; Si112 1.73 11.68 15.34; H113 4.18 14.36 15.24; H114 2.55 10.62 15.97; H115 0.53 11.98 16.17; H116 4.14 15.02 14.89"}, "run_times": ["search for the lowest product with the learned potential PET-MAD and D3(BJ), 2 runs (116 to 137 atoms): 434 to 790 s each on 16 vCPUs (AMD EPYC).", "first guesses at the step's saddles with the learned potential PET-MAD and D3(BJ) (137 atoms): 559 s on 16 vCPUs (AMD EPYC).", "relaxations with a learned potential, and not DFT (115 atoms): 38 s on one shared H100.", "checks of the proposed structures with the learned potential PET-MAD and D3(BJ) (137 atoms): 105 s on 8 vCPUs (AMD EPYC).", "single points of a molecule or a capped cluster in HSE06-D3(BJ), ωB97M-V, r²SCAN+rVV10, in a triple-zeta basis, in PySCF, 7 runs (1 to 7 atoms): 4 to 75 s each on 8 vCPUs (AMD EPYC, Intel Xeon).", "CCSD(T) of a molecule or a capped cluster in a triple-zeta basis, with MP2 in a quadruple-zeta one, in PySCF, 7 runs (1 to 7 atoms): 3 to 38 s each on 8 vCPUs (AMD EPYC, Intel Xeon)."]}